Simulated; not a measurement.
{"formula": "CaCu3Ti4O12", "space_group": "Im-3", "property": "surface energy and band edges", "of": {"face": "(1 0 0)", "terminations": ["CaCu2O4 (out of CaCu3O4), with 2 O at 1.31 Å beneath it as cut", "Cu (out of CaCu3O4), with 2 O at 1.31 Å beneath it as cut"]}, "method": {"name": "r²SCAN on a slab", "program": "dft"}, "notes": ["The cut shares one plane's atoms unevenly between the two sides, and a face that ends in a whole plane can have very different values.", "The cut breaks 7.3 Ca–O (2.60 Å), 7.3 Cu–O (1.96 Å) and 7.3 Ti–O (1.96 Å) bonds per nm², besides 7.3 Cu–O (2.79 Å) contacts, for the two new faces together.", "The slab's two sides differ, so its energy and stress are their means, and any pair of numbers is in the order of the terminations.", "The slab is bare and stoichiometric. A learned potential (PET-OMat) chose its cut.", "The remaining notes are on the crystal's structure and ground state.", "r²SCAN can choose the wrong magnetic order, or give one to a crystal that really has none."], "caution": "Some of these results are doubtful; see the notes after them.", "structure": {"cell": {"a": 7.387}, "sites": [["Ca", "2a", 0, 0, 0], ["Cu", "6b", 0, 0.5, 0.5], ["Ti", "8c", 0.25, 0.25, 0.25], ["O", "24g", 0, 0.1777, 0.3032]], "relaxed_in": "r²SCAN", "starting_structure": "a measured one from the Crystallography Open Database", "slab": {"atoms": 120, "thickness_A": 22.2, "surface_cell": {"a": 7.39, "b": 7.39, "gamma": 90.0}}}, "values": {"mean_surface_energy_J_per_m2": null, "ionisation_energy_eV": null, "electron_affinity_eV": null}, "ground_state": {"method": "r²SCAN", "program": "dft", "energy_above_hull_meV_per_atom": 11, "magnetic_order": "antiferromagnetic"}, "notes_on_the_results": {"notes": ["As cut, the slab has an electric field inside, from a polar cut or from charge that passes between its sides, and it wasn't relaxed. Another termination of this face needn't have one. Such a field tilts a slab's levels, and makes its energy depend on its thickness. So its figures are unreliable, and none is given as a value.", "The remaining notes are on the crystal's structure and ground state.", "Without a U, the gap in r²SCAN of a compound with moments on an open d shell can be several times too narrow."], "on_the_method": {"known_error": "None applies, since it gives no value."}}, "run_times": {"this_property": ["The learned potential PET-OMat, first guess at the structure, which DFT may not use (40 atoms): 13 s on 4 vCPUs (Intel Xeon).", "The learned potential PET-OMat, screening and relaxations of candidate slabs, 6 runs: from 10 s (at most 96 atoms) to 6.6 min (at most 200 atoms, 1 face) on 16 vCPUs, summing to 17 min.", "r²SCAN single point, 14 runs (spin-polarised): from 73 s (80 atoms, 6 k-points, cell with vacuum) to 22 min (240 atoms, 4 k-points, cell with vacuum) on 16 vCPUs (AMD EPYC), summing to 1.7 h.", "r²SCAN single point, 4 runs (40 atoms, spin-polarised): from 45 s (33 k-points) to 72 s (32 k-points) on 4 vCPUs (AMD EPYC), summing to 3.7 min.", "r²SCAN single point, 4 runs (spin-polarised, cell with vacuum): from 37 min (240 atoms, 30 k-points) to 85 min (320 atoms, 24 k-points) on 32 vCPUs (Intel Xeon), summing to 3.5 h.", "r²SCAN single point, 3 runs (40 atoms, spin-polarised): from 2.9 min (108 k-points) to 7.0 min (576 k-points) on 4 vCPUs (Intel Xeon), summing to 14 min.", "r²SCAN relaxation in a fixed cell, 3 runs (spin-polarised, cell with vacuum): from 1.9 min (80 atoms, 6 k-points, 6 steps) to 8.9 min (160 atoms, 4 k-points, 8 steps) on 16 vCPUs (AMD EPYC), summing to 14 min.", "r²SCAN relaxation in a fixed cell, 2 runs (240 atoms, spin-polarised, cell with vacuum, 8 steps): 13 min (6 k-points) and 29 min (12 k-points) on 32 vCPUs (AMD EPYC).", "r²SCAN single point with band energies (120 atoms, 12 k-points, bands at 14 k-points, spin-polarised, cell with vacuum): 5.0 min on 16 vCPUs (AMD EPYC).", "r²SCAN single point with band energies (40 atoms, 3×3×3 k-mesh, bands at 1 k-point, spin-polarised): 26 s on 4 vCPUs (AMD EPYC).", "r²SCAN single point with band energies (240 atoms, 30 k-points, bands at 14 k-points, spin-polarised, cell with vacuum): 72 min on 32 vCPUs (Intel Xeon).", "HSE06 single point with band energies (40 atoms, 3×3×3 k-mesh, bands at 3 k-points, spin-polarised): 43 s on 32 vCPUs (AMD EPYC).", "HSE06 single point (80 atoms, 6 k-points, spin-polarised, cell with vacuum): 12 min on 16 vCPUs (AMD EPYC).", "Together these used 215 vCPU-hours.", "These runs were for 6 cuts of its faces together."]}}